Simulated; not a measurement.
{"formula": "Y2Ni4PtGe3", "space_group": "P-4m2", "property": "plasma frequency and Fermi velocity", "method": {"name": "r²SCAN", "program": "The DFT code and BoltzTraP2 26.3.1", "known_error": "In our tests on 28 metals, its plasma frequencies missed the measured ones by 13% in the median and were mostly too high, most of all in the magnets Fe and FeSn, at 1.7 and 2.6 times the measured."}, "notes": ["BoltzTraP2 interpolated the bands from 780 irreducible k-points. The sums over the Fermi surface are at 300 K, without spin–orbit coupling. The plasma frequency is Drude's, unscreened. All electrons are taken to have one mean free path λ, which isn't calculated. Correlations that make electrons heavier are left out."], "structure": {"cell": {"a": 4.002, "c": 9.948}, "sites": [["Y", "2g", 0, 0.5, 0.2506], ["Ni", "1a", 0, 0, 0], ["Ni", "1b", 0.5, 0.5, 0], ["Ni", "2g", 0, 0.5, 0.6436], ["Pt", "1c", 0.5, 0.5, 0.5], ["Ge", "1d", 0, 0, 0.5], ["Ge", "2g", 0, 0.5, 0.8742]], "relaxed_in": "r²SCAN", "starting_structure": "a calculated one from the Alexandria database"}, "values": {"plasma_frequency_eV": 4.42, "rms_fermi_velocity_1e5_m_per_s": 4.29, "resistivity_times_mean_free_path_1e-16_ohm_m2": 11.2, "lowest_plasma_frequency_eV": 3.06, "highest_plasma_frequency_eV": 4.97, "resistivity_times_mean_free_path_along_best_axis_1e-16_ohm_m2": 9.01, "resistivity_times_mean_free_path_along_worst_axis_1e-16_ohm_m2": 21.4}, "ground_state": {"method": "r²SCAN", "program": "dft", "energy_above_hull_meV_per_atom": 72, "magnetic_order": "none"}, "notes_on_the_results": {"notes": ["The plasma frequency is 4.97 eV in the ab plane and 3.06 along c, with a root mean square of 4.42. On their own k-mesh, these sums have 0.65 states per eV and atom at the Fermi level.", "The resistivity times λ is 9.01 × 10⁻¹⁶ Ω m² in the ab plane and 21.4 along c, with a harmonic mean of 11.2."]}, "run_times": {"this_property": ["r²SCAN single point with band energies (10 atoms, 294 k-points, bands at 56 k-points): 16 s on 4 vCPUs (AMD EPYC).", "r²SCAN single point with band energies, 6 runs (10 atoms, 294 k-points): from 16 s (bands at 320 k-points) to 88 s (bands at 780 k-points) on 16 vCPUs, summing to 3.0 min.", "BoltzTraP2, band interpolation and Boltzmann transport, 4 runs (10 atoms): from 6 s (8 bands, 56 irreducible k-points) to 11 s (9 bands, 780 irreducible k-points) on 4 vCPUs (AMD EPYC), summing to 30 s.", "Together these used 51 vCPU-minutes."]}}